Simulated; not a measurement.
{"formula": "La12In3Sn", "space_group": "P4/mmm", "property": "Bader charges", "method": {"name": "r²SCAN, with Bader's analysis of the density", "program": "our DFT code", "known_error": "In our tests on over 100 crystals, our DFT code's and VASP's mean charges of an element differed by 0.01 e in the median, and by about 0.3 e at most, in perchlorates, where our DFT code's match a calculation with all the electrons."}, "notes": ["A Bader charge is not an oxidation state: in a salt it's usually smaller, and in an alloy it also counts how the atoms share the space.", "Our own script averages the atoms' charges, and gives any maximum of the density on a bond between two like atoms of a non-metal or metalloid to those atoms.", "Electrons between the atoms, as in an electride, count as an atom's unless the density has a maximum there.", "The values leave out spin–orbit coupling."], "caution": "The crystal's structure or ground state is in some doubt; see the notes after the results.", "structure": {"cell": {"a": 5.07, "c": 20.31}, "sites": [["La", "1a", 0, 0, 0], ["La", "1b", 0, 0, 0.5], ["La", "2g", 0, 0, 0.2499], ["La", "4i", 0, 0.5, 0.1257], ["La", "4i", 0, 0.5, 0.3767], ["In", "1c", 0.5, 0.5, 0], ["In", "2h", 0.5, 0.5, 0.2506], ["Sn", "1d", 0.5, 0.5, 0.5]], "relaxed_in": "r²SCAN", "starting_structure": "a calculated one from the Alexandria database"}, "values": {"mean_charges_e": {"La": 0.59, "In": -1.75, "Sn": -1.85}, "mean_basin_volumes_Å3": {"La": 29.8, "In": 41.1, "Sn": 41.8}}, "ground_state": {"method": "r²SCAN", "program": "our DFT code", "energy_above_hull_meV_per_atom": 3, "magnetic_order": "ferromagnetic", "kind_of_order_is_decided_in_this_method": false}, "notes_on_the_results": {"notes": ["The remaining notes are on the crystal's structure and ground state.", "The magnetic order is undecided, since the lowest states are too close to rank with confidence. DFT often gives a metal weak moments that the real one lacks, so this one's may not be real."]}, "run_times": {"this_property": ["Our DFT code, r²SCAN single point with Bader charges (16 atoms, 400 k-points, spin-polarised): 1.9 min on 16 vCPUs (AMD EPYC)."]}}